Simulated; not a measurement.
{"formula": "Hf2CuAl", "space_group": "P4/mmm", "property": "optical response and colour of a metal", "method": {"name": "r²SCAN", "program": "dft", "known_error": "In our tests on 21 metals, its reflectance near 633 nm missed the measured one by 4 percentage points in the median, but by 19 to 28 in copper, TiN and AuAl₂, and in an earlier test by 38 in VN."}, "notes": ["The spectrum is that of independent particles, without local fields or spin–orbit coupling. The free electrons' damping isn't calculated, but taken as 0.1 eV. The transitions between bands are smeared by 0.1 eV, and their lifetimes, which would smooth peaks and dips, are left out.", "A reflectance is a flat surface's at normal incidence, and the colour is that of its mirror reflection in daylight. They and ε are means over polarisations. The film is free-standing and has that mean ε, and the sunlight is AM1.5G. The sphere is far smaller than the wavelength, and a value for a range is a mean over photon energy.", "r²SCAN puts the filled d bands of Cu too high, so any transitions from them begin too low, in a true metal by some tenths of an eV.", "The lowest plasmon is taken as the first energy at which ε₁ rises through zero with an ε₂ under 2, or under 5 if that zero is sharp. The strongest peak of energy loss can lie far higher. Over 8 eV ε₁ often grazes zero, so the plasmon can be many eV wide, and another zero could have counted. Its energy hasn't been tested against measurement."], "values": {"unscreened_plasma_energy_of_free_electrons_eV": 4.17, "least_unscreened_plasma_energy_over_polarisations_eV": 3.43, "polarisation_of_plasmon_and_onset": "across c", "lowest_plasmon_eV": 16.44, "interband_onset_eV": null, "reflectance_percent": {"450 nm": 51, "550 nm": 55, "633 nm": 61, "650 nm": 60}, "permittivity_at_633_nm": {"ε1": -5.3, "ε2": 23}, "interband_ε2": {"0.5 eV": 57, "0.75 eV": 52, "1 eV": 39, "1.25 eV": 29, "1.5 eV": 29, "2 eV": 22, "3 eV": 13, "5 eV": 8.0}, "plasmonic_quality_−ε1/ε2_at_633_nm": 0.23, "colour_CIELAB": {"L*": 80, "a*": 3, "b*": 5, "C*": 6}, "sunlight_absorbed_by_an_opaque_piece_percent": 40, "daylight_through_a_10_nm_film_percent": 26, "width_of_hyperbolic_range_eV": 0.0, "absorption_of_a_small_sphere_in_water_um2_per_um3": {"400 to 700 nm": 17, "700 to 1350 nm": 4.7}, "mean_interband_ε2_from_800_to_2500_nm": 41}, "structure": {"cell": {"a": 3.026, "c": 7.64}, "sites": [["Hf", "2g", 0, 0, 0.236], ["Cu", "1c", 0.5, 0.5, 0], ["Al", "1d", 0.5, 0.5, 0.5]], "relaxed_in": "r²SCAN", "starting_structure": "a calculated one from the Alexandria database"}, "ground_state": {"method": "r²SCAN", "program": "dft", "energy_above_hull_meV_per_atom": 105, "magnetic_order": "none"}, "notes_on_the_results": {"notes": ["The free electrons' plasma energy is 4.17 eV (4.5 across c and 3.4 along c). The plasmon is given for light polarised across c, where the crystal conducts best. That polarisation's ε₁ first rises through zero at 1.31 eV, but with an ε₂ of 25 that is too damped to count as a plasmon. The lowest zero that is sharp, or has little loss, is the plasmon at 16.44 eV.", "Up to 8 eV, the mean ε₂ of the transitions between bands has a local peak of 63 at 0.6 eV. For light polarised across c, the ε₂ of the transitions between bands is already over 1 at 0.3 eV, the lowest energy that is looked at, so no onset is given. A clear window, in which it stays under 1 just above the plasmon, is looked for only where the plasmon lies under 5 eV.", "At 633 nm, depending on the polarisation, it reflects 59% across c and 63% along c, a contrast of 3 points by the unrounded values.", "The absorption of a small sphere of it in water has no strong, clear peak between 0.5 and 5 eV, but rises to 56 μm² per μm³ by 5 eV. The sphere's plasmon needs ε₁ near −3.5 and a small ε₂.", "From 3.28 eV to 4.46 eV, ε₁ is negative for one polarisation and positive for another, and that is the widest of several such stretches. But to count as hyperbolic it has to be larger in size than ε₂ in both, and no such range is 0.05 eV wide. Within that stretch it comes nearest at 4.08 eV, where ε is −3.6 + 12i across c and 1.8 + 8.7i along c."]}, "run_times": {"this_property": ["r²SCAN single point with independent-particle optics (4 atoms, 784 k-points, 196-point k-mesh for the optics, 71 bands, k·p interpolation between the k-points): 39 s on 4 vCPUs (Intel Xeon)."]}}